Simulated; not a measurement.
{"formula": "PtCrRhO6", "space_group": "P-31c", "property": "plasma frequency and Fermi velocity", "method": {"name": "r²SCAN", "program": "The DFT code and BoltzTraP2 26.3.1", "known_error": "In our tests on 28 metals, its plasma frequencies missed the measured ones by 13% in the median and were mostly too high, most of all in the magnets Fe and FeSn, at 1.7 and 2.6 times the measured."}, "notes": ["BoltzTraP2 interpolated the bands from 140 irreducible k-points. The sums over the Fermi surface are at 300 K, without spin–orbit coupling. The plasma frequency is Drude's, unscreened. All electrons are taken to have one mean free path λ, which isn't calculated. Correlations that make electrons heavier are left out.", "These are the figures of the magnetic order that is given, and can change much with that order.", "The remaining notes are on the crystal's structure and ground state.", "Without a U, r²SCAN can turn an insulating oxide or halide with moments into a metal.", "The magnetic orders were compared without spin–orbit coupling, which is strong on Rh, and can change which is lowest.", "r²SCAN can give a metal moments that are too large, or that the real one lacks, and can choose the wrong order."], "structure": {"cell": {"a": 4.96, "c": 8.477}, "sites": [["Pt", "2c", "1/3", "2/3", 0.25], ["Cr", "2d", "2/3", "1/3", 0.25], ["Rh", "2b", 0, 0, 0], ["O", "12i", 0.0134, 0.3468, 0.6256]], "relaxed_in": "r²SCAN", "starting_structure": "a calculated one from the Alexandria database"}, "values": {"plasma_frequency_eV": 1.6, "rms_fermi_velocity_1e5_m_per_s": 1.34, "resistivity_times_mean_free_path_1e-16_ohm_m2": 28.7, "lowest_plasma_frequency_eV": 1.08, "highest_plasma_frequency_eV": 1.81, "resistivity_times_mean_free_path_along_best_axis_1e-16_ohm_m2": 23.5, "resistivity_times_mean_free_path_along_worst_axis_1e-16_ohm_m2": 51.3, "spin_polarisation_of_current_percent": 100}, "ground_state": {"method": "r²SCAN", "program": "dft", "energy_above_hull_meV_per_atom": 85, "magnetic_order": "ferrimagnetic"}, "notes_on_the_results": {"notes": ["The plasma frequency is 1.81 eV in the ab plane and 1.08 along c, with a root mean square of 1.60.", "The resistivity times λ is 23.5 × 10⁻¹⁶ Ω m² in the ab plane and 51.3 along c, with a harmonic mean of 28.7.", "The mean plasma frequency is 1.60 eV for the majority spin and 0.01 eV for the minority spin, which add in squares. In these sums the two spins have 0.55 and 0.00 states per eV and atom. With one relaxation time, the current's spin polarisation is 100%, in favour of the majority spin."]}, "run_times": {"this_property": ["r²SCAN single point with band energies, 3 runs (18 atoms, 600 k-points, spin-polarised): from 24 s (bands at 72 k-points) to 45 s (bands at 320 k-points) on 16 vCPUs (AMD EPYC), summing to 95 s.", "BoltzTraP2, band interpolation and Boltzmann transport, 2 runs (18 atoms, 11 bands): 5 s (72 irreducible k-points) and 5 s (140 irreducible k-points) on 4 vCPUs (Intel Xeon).", "Together these used 26 vCPU-minutes."]}}